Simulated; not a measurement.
{"formula": "Ba2Cu2Cd2S5", "space_group": "C2/m", "property": "surface energy and band edges", "of": {"face": "(1 0 -1)", "termination": "Cd, with S at 0.17 Å beneath it as cut"}, "method": {"name": "r²SCAN on a slab, with HSE06 for the band edges that are marked so", "program": "dft", "known_error": "In our tests on ten faces, ionisation energies were on average 0.4 eV off in HSE06 and 0.8 in r²SCAN, and up to 1.1 and 1.7 too low (MgO), and seven faces' affinities 0.3 and 0.4 eV off on average, and up to 0.9 and 1.2; the surface energy is untested."}, "notes": ["The band edges are the crystal's own, and leave out the face's states in the gap.", "The cut breaks 10.5 Ba–S (3.28 to 3.47 Å) and 3.5 Cd–S (2.62 Å) bonds per nm², for the two new faces together.", "The slab is bare and stoichiometric. A learned potential (PET-OMat) chose its cut and starting positions, from which r²SCAN relaxed it, with its middle held. A reconstruction may have been missed.", "The remaining notes are on the crystal's structure and ground state.", "r²SCAN puts Cu's and Ag's filled d levels too high, so such a compound's gap is typically 0.6 to 1.1 eV too narrow, and can close."], "values": {"surface_energy_J_per_m2": 0.39, "ionisation_energy_eV": 4.61, "electron_affinity_eV": 3.11, "ionisation_energy_hse06_eV": 5.17, "electron_affinity_hse06_eV": 2.98, "gap_at_face_eV": 1.34, "filled_surface_states_above_valence_top_eV": 0.16, "tensile_surface_stress_averaged_over_directions_N_per_m": 0.6, "outer_atoms_move_out_from_slab_middle_A": {"Cd": -0.5}}, "structure": {"cell": {"a": 14.717, "b": 4.102, "c": 9.204, "beta": 113.58}, "sites": [["Ba", "4i", 0.3298, 0, 0.8038], ["Cu", "4i", 0.3759, 0, 0.4533], ["Cd", "4i", 0.0503, 0, 0.7572], ["S", "2a", 0, 0, 0], ["S", "4i", 0.1285, 0, 0.4409], ["S", "4i", 0.3369, 0, 0.1852]], "relaxed_in": "r²SCAN", "starting_structure": "a calculated one from the Open Quantum Materials Database", "slab": {"atoms": 55, "thickness_A": 22.3, "surface_cell": {"a": 4.1, "b": 13.89, "gamma": 90.0}}}, "ground_state": {"method": "r²SCAN", "program": "dft", "energy_above_hull_meV_per_atom": 9, "magnetic_order": "none"}, "run_times": {"this_property": ["The learned potential PET-OMat, first guess at the structure, which DFT may not use (11 atoms): 9 s on 4 vCPUs (AMD EPYC).", "The learned potential PET-OMat, screening and relaxations of candidate slabs, 3 runs (at most 128 atoms): from 25 s (1 face) to 6.3 min (15 faces) on 16 vCPUs (AMD EPYC), summing to 7.4 min.", "r²SCAN relaxation in a fixed cell, 6 runs (cell with vacuum): from 26 s (22 atoms, 8 k-points, 4 steps) to 95 s (55 atoms, 8 k-points, 7 steps) on 16 vCPUs (Intel Xeon), summing to 5.6 min.", "r²SCAN single point, 7 runs: from 11 s (22 atoms, 3×3×3 k-mesh) to 1.7 min (66 atoms, 9 k-points, cell with vacuum) on 16 vCPUs (Intel Xeon), summing to 3.7 min.", "r²SCAN single point, 5 runs: from 18 s (11 atoms, 60 k-points) to 32 s (22 atoms, 15 k-points, cell with vacuum) on 4 vCPUs (Intel Xeon), summing to 2.1 min.", "r²SCAN single point with band energies, 3 runs (cell with vacuum): from 27 s (33 atoms, 15 k-points, bands at 21 k-points) to 3.5 min (66 atoms, 9 k-points, bands at 20 k-points) on 16 vCPUs (Intel Xeon), summing to 5.8 min.", "r²SCAN single point with band energies, 2 runs (11 atoms, bands at 1 k-point): 13 s (36 k-points) and 17 s (60 k-points) on 4 vCPUs (Intel Xeon).", "HSE06 single point with band energies (11 atoms, 60 k-points, bands at 5 k-points): 25 s on 16 vCPUs (Intel Xeon).", "HSE06 single point, 3 runs (cell with vacuum): from 44 s (33 atoms, 3 k-points) to 3.2 min (44 atoms, 4 k-points) on 16 vCPUs (Intel Xeon), summing to 4.7 min.", "Together these used 7.5 vCPU-hours.", "These runs were for 3 cuts of its faces together."]}}